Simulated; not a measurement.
{"formula": "Y2Pt3Cu", "space_group": "P6_3/mmc", "property": "optical response and colour of a metal", "method": {"name": "r²SCAN", "program": "dft", "known_error": "In our tests on 21 metals, its reflectance near 633 nm missed the measured one by 4 percentage points in the median, but by 19 to 28 in copper, TiN and AuAl₂, and in an earlier test by 38 in VN."}, "notes": ["The spectrum is that of independent particles, without local fields or spin–orbit coupling. The free electrons' damping isn't calculated, but taken as 0.1 eV. The transitions between bands are smeared by 0.1 eV, and their lifetimes, which would smooth peaks and dips, are left out.", "A reflectance is a flat surface's at normal incidence, and the colour is that of its mirror reflection in daylight. They and ε are means over polarisations. The film is free-standing and has that mean ε, and the sunlight is AM1.5G. The sphere is far smaller than the wavelength, and a value for a range is a mean over photon energy. The dip is the lowest clear local minimum from 390 to 750 nm, and its place is only rough.", "The lowest plasmon is taken as the first energy at which ε₁ rises through zero with an ε₂ under 2, or under 5 if that zero is sharp. The strongest peak of energy loss can lie far higher. Over 8 eV ε₁ often grazes zero, so the plasmon can be many eV wide, and another zero could have counted. Its energy hasn't been tested against measurement."], "values": {"unscreened_plasma_energy_of_free_electrons_eV": 3.23, "least_unscreened_plasma_energy_over_polarisations_eV": 2.75, "polarisation_of_plasmon_and_onset": "along c", "lowest_plasmon_eV": 13.28, "interband_onset_eV": null, "reflectance_percent": {"450 nm": 62, "550 nm": 57, "633 nm": 54, "650 nm": 54}, "permittivity_at_633_nm": {"ε1": 5.7, "ε2": 25}, "dip_in_reflectance": {"wavelength_nm": 740, "reflectance_percent": 51}, "interband_ε2": {"0.5 eV": 49, "0.75 eV": 57, "1 eV": 41, "1.25 eV": 28, "1.5 eV": 22, "2 eV": 25, "3 eV": 13, "5 eV": 6.8}, "colour_CIELAB": {"L*": 80, "a*": -1, "b*": -4, "C*": 4}, "sunlight_absorbed_by_an_opaque_piece_percent": 41, "daylight_through_a_10_nm_film_percent": 16, "width_of_hyperbolic_range_eV": 0.0, "absorption_of_a_small_sphere_in_water_um2_per_um3": {"400 to 700 nm": 12, "700 to 1350 nm": 5.1}, "mean_interband_ε2_from_800_to_2500_nm": 40}, "structure": {"cell": {"a": 5.496, "c": 8.288}, "sites": [["Y", "4f", "1/3", "2/3", 0.058], ["Pt", "6h", 0.8338, 0.6676, 0.25], ["Cu", "2a", 0, 0, 0]], "relaxed_in": "r²SCAN", "starting_structure": "a calculated one from the Alexandria database"}, "ground_state": {"method": "r²SCAN", "program": "dft", "energy_above_hull_meV_per_atom": 24, "magnetic_order": "none"}, "notes_on_the_results": {"notes": ["The free electrons' plasma energy is 3.23 eV (2.8 across c and 4.0 along c). The plasmon is given for light polarised along c, where the crystal conducts best. That polarisation's ε₁ first rises through zero at 0.53 eV, but with an ε₂ of 71 that is too damped to count as a plasmon. The lowest zero that is sharp, or has little loss, is the plasmon at 13.28 eV.", "Up to 8 eV, the mean ε₂ of the transitions between bands has a local peak of 58 at 0.7 eV. For light polarised along c, the ε₂ of the transitions between bands is already over 1 at 0.3 eV, the lowest energy that is looked at, so no onset is given. A clear window, in which it stays under 1 just above the plasmon, is looked for only where the plasmon lies under 5 eV.", "At 633 nm, depending on the polarisation, it reflects 57% across c and 49% along c, a contrast of 8 points.", "The absorption of a small sphere of it in water has no strong, clear peak between 0.5 and 5 eV, but rises to 69 μm² per μm³ by 5 eV. The sphere's plasmon needs ε₁ near −3.5 and a small ε₂.", "From 4.02 eV to 5.10 eV, ε₁ is negative for one polarisation and positive for another, and that is the widest of several such stretches. But to count as hyperbolic it has to be larger in size than ε₂ in both, and no such range is 0.05 eV wide. Within that stretch it comes nearest at 4.28 eV, where ε is −2.3 + 6.8i across c and 2.3 + 7.2i along c."]}, "run_times": {"this_property": ["r²SCAN single point with independent-particle optics (12 atoms, 384 k-points, 210 bands, k·p interpolation between the k-points): 2.5 min on 4 vCPUs (AMD EPYC)."]}}